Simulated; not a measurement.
{"formula": "AgCd3Br8", "space_group": "C2/m", "property": "magnetic ground state among collinear orders", "method": {"name": "r²SCAN+rVV10", "program": "dft", "known_error": "On oxides and halides that come out as metals without a U in our tests, it told rightly whether a magnet has a net moment or is an antiferromagnet in 25 of 44, and gave moments to 32 of 38 that have no magnetic order. Its competing phases and elements may have used any of our builds. Put on one zero, their energies agreed within 0.13 meV per atom in nine of ten, but about one magnetic run in fifty ended in another state."}, "notes": ["The moments are spins alone, and a site's is that within a sphere whose radius is about 0.4 of its atom's shortest bond.", "A label such as Br1 counts that element's sites, in the structure's order.", "Without a U, r²SCAN+rVV10 can turn an insulating oxide or halide with moments into a metal.", "r²SCAN+rVV10 can give a metal moments that are too large, or that the real one lacks, and can choose the wrong order."], "caution": "Some of these results are doubtful; see the notes after them.", "values": {"magnetic_order": "antiferromagnetic", "kind_of_order_is_decided_in_this_method": false, "net_moment_μB_per_formula_unit": 0.0, "site_moments_μB": {"Ag": [0.27, -0.27], "Br1": [0.12, -0.12], "Br3": [0.04, -0.04]}, "list_of_orders": [{"order": "parallel spins", "energy_meV_per_magnetic_atom": 0}, {"order": "the ground state's order (spins opposed in all of the Ag–Ag pairs at 7.70 Å and none at 7.77 Å)", "energy_meV_per_magnetic_atom": 2.7}, {"order": "spins opposed in half of the Ag–Ag pairs at 7.70 Å and none at 7.77 Å", "energy_meV_per_magnetic_atom": 5.2}, {"order": "spins opposed in 1/4 of the Ag–Ag pairs at 7.70 Å and all at 7.77 Å", "energy_meV_per_magnetic_atom": 5.5}]}, "structure": {"cell": {"a": 13.58, "b": 8.035, "c": 7.833, "beta": 127.47}, "sites": [["Ag", "2a", 0, 0, 0], ["Cd", "2b", 0, 0.5, 0], ["Cd", "4e", 0.25, 0.25, 0], ["Br", "4i", 0.2412, 0, 0.2464], ["Br", "4i", 0.2431, 0, 0.7482], ["Br", "8j", -0.0028, 0.2556, 0.7467]], "relaxed_in": "r²SCAN+rVV10", "starting_structure": "a calculated one from the Alexandria database"}, "ground_state": {"method": "r²SCAN+rVV10", "program": "dft", "energy_above_hull_meV_per_atom": 18}, "notes_on_the_results": {"notes": ["By their coarse meshes of k-points, the list's energies can be several meV off.", "The magnetic order is undecided, since the lowest states are too close to rank with confidence. One of them has a net moment of 1.0 μB per formula unit, and the values are for another. Spins are opposed in all of the Ag–Ag pairs at 7.67 Å and in none at 7.83 Å. The spins form alternating (100) layers, 5.4 Å apart.", "This is the lowest state found from 12 collinear starts. The list's distances and energies, per Ag, are from rougher runs with fewer k-points, on the structure relaxed from parallel spins. With the two compared states relaxed and with the full k-points, this state lies 2.5 meV per Ag below parallel spins. The list leaves out further states, from +7.0 up.", "The ground state's Fermi level lies about 0.3 eV below a gap of about 2.6 eV, with 2 holes between them for every 24 atoms."]}}